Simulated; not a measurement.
{"formula": "MgRh2Pt8", "space_group": "C2/m", "property": "plasma frequency and Fermi velocity", "method": {"name": "r²SCAN", "program": "The DFT code and BoltzTraP2 26.3.1", "known_error": "In our tests on 28 metals, its plasma frequencies missed the measured ones by 13% in the median and were mostly too high, most of all in the magnets Fe and FeSn, at 1.7 and 2.6 times the measured."}, "notes": ["BoltzTraP2 interpolated the bands from 15425 irreducible k-points. The sums over the Fermi surface are at 300 K, without spin–orbit coupling. The plasma frequency is Drude's, unscreened. All electrons are taken to have one mean free path λ, which isn't calculated. Correlations that make electrons heavier are left out.", "These are the figures of the magnetic order that is given, and can change much with that order.", "The remaining notes are on the crystal's structure and ground state.", "The magnetic orders were compared without spin–orbit coupling, which is strong on Rh, and can change which is lowest."], "caution": "The crystal's structure or ground state is in some doubt; see the notes after the results.", "structure": {"cell": {"a": 14.118, "b": 3.901, "c": 6.21, "beta": 105.45}, "sites": [["Mg", "2a", 0, 0, 0], ["Rh", "4i", 0.2764, 0, 0.368], ["Pt", "4i", 0.0931, 0, 0.4474], ["Pt", "4i", 0.1819, 0, 0.9157], ["Pt", "4i", 0.3636, 0, 0.8152], ["Pt", "4i", 0.4537, 0, 0.2733]], "relaxed_in": "r²SCAN", "starting_structure": "a calculated one from the Alexandria database"}, "values": {"plasma_frequency_eV": 3.73, "rms_fermi_velocity_1e5_m_per_s": 2.53, "resistivity_times_mean_free_path_1e-16_ohm_m2": 10.2, "lowest_plasma_frequency_eV": 3.36, "highest_plasma_frequency_eV": 4.22, "resistivity_times_mean_free_path_along_best_axis_1e-16_ohm_m2": 8.01, "resistivity_times_mean_free_path_along_worst_axis_1e-16_ohm_m2": 12.3, "spin_polarisation_of_current_percent": 1}, "ground_state": {"method": "r²SCAN", "program": "dft", "energy_above_hull_meV_per_atom": 31, "magnetic_order": "ferromagnetic", "kind_of_order_is_decided_in_this_method": false}, "notes_on_the_results": {"notes": ["The plasma frequency is 4.22 eV along b, 3.58 at 4° from the normal to the ab plane and 3.36 at 4° from a, with a root mean square of 3.73.", "The resistivity times λ is 8.01 × 10⁻¹⁶ Ω m² along b, 11.4 at 10° from the normal to the ab plane and 12.3 at 10° from a, with a harmonic mean of 10.2.", "The mean plasma frequency is 2.66 eV for the majority spin and 2.63 eV for the minority spin, which add in squares. In these sums the two spins have 0.70 and 0.54 states per eV and atom, with root-mean-square velocities of 2.40 and 2.70 × 10⁵ m/s. With one relaxation time, the current's spin polarisation is 1%, in favour of the majority spin.", "The remaining notes are on the crystal's structure and ground state.", "The magnetic order is undecided, since the lowest states are too close to rank with confidence. DFT often gives a metal weak moments that the real one lacks, so this one's may not be real.", "Spin–orbit coupling takes the ground state's largest spin moment from 0.37 to 0.22 μB."]}, "run_times": {"this_property": ["r²SCAN single point with band energies, 63 runs (11 atoms, 588 k-points, spin-polarised): from 30 s (bands at 459 k-points) to 3.1 min (bands at 482 k-points) on 16 vCPUs, summing to 69 min.", "BoltzTraP2, band interpolation and Boltzmann transport, 4 runs (11 atoms): from 6 s (20 bands, 352 irreducible k-points) to 45 s (20 bands, 2,740 irreducible k-points) on 4 vCPUs (AMD EPYC), summing to 68 s.", "BoltzTraP2, band interpolation and Boltzmann transport, 2 runs (11 atoms, 20 bands): 3.1 min (7,352 irreducible k-points) and 15 min (15,425 irreducible k-points) on 32 vCPUs.", "Together these used 28 vCPU-hours."]}}